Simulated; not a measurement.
{"formula": "LiPuAsO", "space_group": "P4/nmm", "property": "relaxed structure and formation energy", "method": {"name": "r²SCAN", "program": "dft", "known_error": "On compounds of Pa to Cm in our tests, with or without rVV10, it missed over 50 measured formation enthalpies by 0.07 to 0.08 eV per atom and 147 volumes by 2.2% on average. Its competing phases and elements may have used any of our builds."}, "notes": ["A learned potential took the relaxation's first steps, and DFT finished it. No distortion of lower symmetry was looked for, except any that an order of spins or orbitals brings, so the crystal may be unstable against one.", "The values with spin–orbit coupling rest on a further run, with no atom moved and the spins started along c. All the others leave it out. With Pa to Cm we haven't tested the coupling's effect on the formation energy against measurement, and it can differ much between functionals and between programs.", "In our tests the cohesive energies of Th to Cm missed by up to 1 eV per atom.", "The density takes Pu's mass number as 244.", "Our list of phases has no other structure of this formula, so none was compared.", "A partly filled 5f shell has several states in r²SCAN, and a calculation can end in one that is up to 0.1 eV per atom above the lowest, with another gap and another ranking of the magnetic orders. In our tests, r²SCAN's volumes for metals with moments on plutonium ran from 6% too small to 10% too large.", "The moments on plutonium are the spins alone, without the orbital moment, which opposes the spin and is usually as large or larger. The real moments on plutonium, and their order, may be quite different, and in many such metals they vanish.", "Plutonium has no stable isotope, so this crystal is radioactive.", "DFT can miss strong correlation in the 5f bands of plutonium, so the real states at the Fermi level may be quite different.", "r²SCAN can give a metal moments that are too large, or that the real one lacks, and can choose the wrong order."], "caution": "Some of these results are doubtful; see the notes after them.", "values": {"formation_energy_eV_per_atom": -1.987, "energy_above_hull_meV_per_atom": 7, "cohesive_energy_eV_per_atom": 4.62, "band_gap_eV": 0.0, "states_at_fermi_level_per_eV_per_atom": null, "unenhanced_sommerfeld_coefficient_mJ_per_K2_per_mol_of_atoms": null, "density_g_per_cm3": 8.49, "volume_Å3_per_atom": 16.71, "magnetic_order": "ferromagnetic", "kind_of_order_is_decided_in_this_method": false, "net_moment_μB_per_formula_unit": 4.04, "formation_energy_with_spin_orbit_eV_per_atom": -2.002, "band_gap_with_spin_orbit_eV": 0.0, "states_at_fermi_level_with_spin_orbit_per_eV_per_atom": null, "dimensions_of_bonding": 3, "is_polar": false, "nearest_neighbours_Å": {"Pu–O": 2.31, "Li–As": 2.58}, "neighbours": {"Li": "4 As at 2.58 Å [LiAs₄ tetrahedron, angles 97 to 116°]", "Pu": "4 O at 2.31 Å and 4 As at 3.12 Å", "As": "4 Li at 2.58 Å and 4 Pu at 3.12 Å", "O": "4 Pu at 2.31 Å"}, "shortest_distances_of_other_pairs_Å": {"Li–Li": 2.74, "Pu–Pu": 3.73, "Li–Pu": 3.74}, "lowest_mixture_of_other_formulas": [{"formula": "Li3PuAs2", "space_group": "P-3m1", "share_of_atoms": 0.423, "formation_energy_eV_per_atom": -1.039, "structure_is_from": "OQMD"}, {"formula": "PuAsO", "space_group": "I4/mmm", "share_of_atoms": 0.288, "formation_energy_eV_per_atom": -2.307, "structure_is_from": "Alexandria"}, {"formula": "Pu13O24", "space_group": "P1", "share_of_atoms": 0.237, "formation_energy_eV_per_atom": -3.567, "structure_is_by_analogy": true}, {"formula": "Li3As", "space_group": "P6_3/mmc", "share_of_atoms": 0.051, "formation_energy_eV_per_atom": -0.823, "structure_is_from": "the Materials Project"}], "energy_above_that_mixture_meV_per_atom": 7}, "structure": {"origin_choice": 2, "cell": {"a": 3.869, "c": 8.932}, "sites": [["Li", "2a", 0.75, 0.25, 0], ["Pu", "2c", 0.25, 0.25, 0.3584], ["As", "2c", 0.25, 0.25, 0.809], ["O", "2b", 0.75, 0.25, 0.5]], "relaxed_in": "r²SCAN", "before_relaxation": {"source": "a calculated one from the Open Quantum Materials Database", "space_group": "P4/nmm", "origin_choice": 2, "cell": {"a": 3.866, "c": 9.754}, "sites": [["Li", "2a", 0.75, 0.25, 0], ["Pu", "2c", 0.25, 0.25, 0.3666], ["As", "2c", 0.25, 0.25, 0.8187], ["O", "2b", 0.75, 0.25, 0.5]]}}, "notes_on_the_results": {"notes": ["The hull is built from a list of measured and predicted phases of these elements, in the same method. Most of those were relaxed by a learned potential and then loosely by DFT, which in a few left the potential's cell as it was. Where a further search of such a phase's structure and magnetic order ended lower and lowers the hull, that result counts.", "Through its 4 As, Li shares edges with 4 Li and 4 Pu, and corners with 4 Li (Li–As–Li 97°) and 8 Pu. Through its 4 As and 4 O, Pu shares faces with 4 Pu, edges with 4 Li and 4 Pu, and corners with 8 Li and 4 Pu.", "The formation energy is relative to bcc Li, distorted δ-Pu (not its usual form, antiferromagnetic in r²SCAN, unlike the real metal), black As (not its usual form) and O₂ molecules.", "The magnetic order is undecided, since the lowest states are too close to rank with confidence.", "A distortion to a lower symmetry strains the crystal by up to 0.4% and shifts atoms by up to 0.06 Å, which is averaged out in the structure that is given. Before that averaging, Pu has 4 O (1 at 2.29, 2 at 2.31 and 1 at 2.34 Å).", "No value is given for the states at the Fermi level or the Sommerfeld coefficient, since the states vary too steeply with energy there for an average to describe them."]}, "run_times": {"relaxation_and_ground_state": ["The learned potential PET-OMat, first guess at the structure, which DFT may not use (8 atoms): 9 s on 4 vCPUs (AMD EPYC).", "r²SCAN single point, 12 runs (spin-polarised): from 32 s (8 atoms, 72 k-points) to 2.7 min (8 atoms, 294 k-points, light settings) on 4 vCPUs (Intel Xeon), summing to 15 min.", "r²SCAN single point, 13 runs (spin-polarised): from 18 s (16 atoms, 196 k-points, light settings) to 5.4 min (32 atoms, 192 k-points) on 16 vCPUs (Intel Xeon), summing to 21 min.", "r²SCAN relaxation, 5 runs (spin-polarised): from 62 s (8 atoms, 294 k-points, 7 steps) to 15 min (16 atoms, 384 k-points, 6 steps) on 16 vCPUs (Intel Xeon), summing to 32 min.", "r²SCAN single point with band energies, 2 runs (8 atoms, 648 k-points, spin-polarised): 1.8 min (bands at 20 k-points) and 2.1 min (bands at 421 k-points) on 16 vCPUs (Intel Xeon).", "r²SCAN single point with density of states (8 atoms, 128 k-points, 1,024-point k-mesh for the density of states, spin-polarised): 59 s on 16 vCPUs (Intel Xeon).", "r²SCAN+SOC single point with density of states (8 atoms, 128 k-points, 1,024-point k-mesh for the density of states): 4.2 min on 16 vCPUs (Intel Xeon).", "Together these used 17 vCPU-hours."]}}